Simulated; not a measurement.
{"title": "A matched pair for the selective deposition of Ni: Ni(dmap)₂, with no inhibitor, on Cu(111) and on SiO₂", "precursor": "Ni(dmap)₂ [bis(1-dimethylamino-2-propoxo)nickel]", "co-reactant": "H₂ [hydrogen]", "series": ["Selective deposition: Ni(dmap)₂ [bis(1-dimethylamino-2-propoxo)nickel], with no inhibitor, on two surfaces. The first is each member in turn, and the second is amorphous SiO₂ with 4.1 OH per nm²", "Selective deposition: each precursor, with no inhibitor, on two surfaces. The first is bare Cu(111), and the second is amorphous SiO₂ with 4.1 OH per nm²"], "method": "Plane-wave PAW DFT, on periodic slabs. Learned potentials quenched any glass and proposed the poses and paths, and r²SCAN+rVV10 refined the lowest, so it gives the structures, bond lengths and charges. The other functionals' energies are single points on those structures, with hybrids only where the slab has a gap. A lower pose or path may exist, and only a few sorts of first reaction were searched.", "known_errors": "Such calculations failed our test of whether they predict a measured selectivity. A kinetic rule, which we fixed beforehand, turned their energies into a call of growth on one surface, on the other, or with no selectivity. It was right for 22 of 50 published cases (44%), where always saying “no selectivity” is right for 25. Of the 25 selective cases it got 6 and had 3 backwards, and it called 9 of the other 25 selective. Where all the functionals agreed it was right for 19 of 38. On 24 further cases it got 11, as does that same guess. This tests the slabs, the energies and that rule together, and says nothing of any one energy's accuracy. The simpler comparisons of rates that are given here weren't tested themselves, and neither they nor the methods' agreement should be read as a forecast of whether or where a film grows. Each surface is one small, ideal patch, which is taken to stay as it is. A rate is that of the most reactive site that was found, however scarce, so a face with few such sites can seem as reactive as one with many. Steps, grain boundaries, dirt, later reactions, the precursor's decomposition in the gas and the growth of nuclei are left out, so a ratio of first steps' rates isn't a film's selectivity. This method's transition states missed our check against measurements: r²SCAN+rVV10 put 18 of 19, mostly of small molecules on silicon and metals, lower against the gas than experiments do, and was off by 0.38 eV on average (76% of their mean size, or 3.7 decades in a rate at 250 °C), and rev-vdW-DF2 by 0.30 eV (59%). A second check judged r²SCAN+rVV10's mean errors by pass marks that we fixed beforehand. Its measurements are mostly of small molecules, and its desorptions mostly of weakly bound ones, near 200 K. The 55 free-energy barriers to desorption from metals were 22% off, mostly too high, which passes, but is no better than guessing one value for all (rev-vdW-DF2 was 30% off, mostly too low, and misses). Without Au and Ag r²SCAN+rVV10's error is 32%, which would miss. The 31 on bare oxides and graphite were 18% off, which passes (rev-vdW-DF2 was 29% off, and misses). The 20 prefactors of desorption were 1.5 decades off, mostly too high, which only just passes, but is no better than guessing one value for all. The 16 free-energy barriers to a first reaction on metals were 26% off, mostly too low, which misses (rev-vdW-DF2 was 26% off, mostly too low, and misses). The 14 free-energy barriers to a layer's decomposition on metals were 51% off, mostly too high, which misses, and is no better than guessing one value for all (rev-vdW-DF2 was 50% off, and misses). The worst was four times too high, in a perfect layer that left its fragments no free site, and 3 more layers gave no value. The 10 chances that a precursor reacts at a collision were 4.2 decades off, too high in 8, which misses, and is no better than guessing one value for all (rev-vdW-DF2 was 4.0 decades off, too high in 8, and misses). About half of those references are our estimates from the dose that saturates a face, whereas the calculation is for its best site. The 12 chances that H₂ or CH₄ reacts at a collision with a metal were 1.6 decades off, too high in 12, which passes (rev-vdW-DF2 was 1.0 decades off, too high in 10, and passes). The 43 full layers' densities were 27% off, which misses. On metals the outcome was right for 42 of 43 molecules that react on heating, and 18 of 27 that leave whole, which misses. Another 5 of its slowest cases hadn't ended. No rate was checked for a precursor of Mo, Ru or Hf, on a native oxide, or for any precursor on a layer. The SiO₂ slab isn't in its lowest form. The values here count from the slab as it was prepared, unless they say otherwise.", "definitions": "Energies are electronic ones, in eV, with no zero-point term. A binding energy, a top and a reaction energy count from the surface and the molecule apart, and are negative where they lie lower. A reaction's top is its highest saddle, or what stands in for one, and its products may lie higher still. Its barrier is that top above the whole molecule's bound state, as it's given. No barrier was searched between that state and the gas or a path's start, so the desorption barrier is taken as the binding's size. A reaction's values are those of the site where its path was followed, and its product may lie lower at another. A table of the fastest reaction's rates takes each method's own fastest at each temperature. A star marks what is bound to the surface, and ·H a molecule or ligand that has taken up a hydrogen.", "rates": {"about": "Rates are by transition-state theory, from each named method's energies on r²SCAN+rVV10's structures, with a value for each temperature. The spread is the range of the methods' logarithms. rev-vdW-DF2 and optB88-vdW are close kin, so their agreement shows little. Gases are ideal, with their translation, rigid rotation, symmetry number and spin. Calculated vibrations are r²SCAN+rVV10's harmonic ones, of the whole molecule and of the surface's light atoms that it engages. A small imaginary one counts as real, and any under 50 cm⁻¹ is raised to that. Estimated vibrations come from a rule of ours, which turns a gas's rigid motions into soft vibrations and is fitted to calculated ones, so their prefactors are only typical ones. On 919 calculated states, most of them outside that fit, it misses the free energy's thermal part by 12% on average (about 13-fold in a rate at 280 °C), and by far more with bulky ligands, so it's shifted to match a like calculated state where there is one. Every site is taken to cover 0.2 nm², to match the calculated one, to ignore its neighbours and to trap each molecule that strikes it while it's empty. Desorption follows from that by detailed balance. “At once” marks a constant over kT/h, about 10¹³ s⁻¹, where this theory fails and no spread is given. A reaction's rate is how fast an unreacted site is converted for good, if that were its only reaction. A product can fall back until its by-product leaves, or until a further step uses it up, which is assumed to take a second. Only the time that a site spends unreacted is counted, so a rate can exceed that step's. An H atom that splits off an arriving molecule on a metal is assumed not to return. The rate includes the wait for a molecule, so it can't exceed the collisions, and methods that all reach that limit may still differ on the barrier. Tunnelling, other conformers and a weakly bound molecule's free gliding are left out, so the spread isn't the whole error. These are single steps on an ideal face, and not rates of growth.", "celsius": [150, 250, 350], "pressures_Pa": {"precursor": 10, "co-reactant": 100}}, "surfaces": {"Cu(111)": {"is": "bare Cu(111)", "work_function_eV": {"r²SCAN+rVV10": 4.94}}, "SiO₂": {"is": "amorphous SiO₂ with 4.1 OH per nm²", "note": "This is one patch of 1.5 nm² of one glass, whose sites differ from each other and from other patches'. It has strained small rings, and hollows about 5 Å deep.", "slab's_band_edges_from_the_vacuum_eV": {"r²SCAN+rVV10": {"highest_filled": -8.15, "lowest_empty": -1.93}, "HSE06-D3(BJ)": {"highest_filled": -9.09, "lowest_empty": -1.75}}}}, "precursor_on_the_clean_surfaces": {"Cu(111)": {"cell": "1.48 nm², 108 atoms before the gas, 3×3 k-points and 540 eV", "doubts": ["Some of these results are doubtful; see the notes after them."], "whole_molecule": {"held_by": "2 bonds between its O and the face's Cu and 2 bonds between its Ni and the face's Cu", "shortest_distances_Å": {"its O to the face's Cu": 2.04, "its Ni to the face's Cu": 2.64}, "its_most_stretched_bond": "Ni–N, by 14%", "bader_charge_of_the_bound_molecule_e": -0.16, "binding_energy_eV": {"r²SCAN+rVV10": -2.16, "rev-vdW-DF2": -1.36, "optB88-vdW": -1.63, "spread": "0.80 eV (37%)"}, "vibrations": "calculated", "desorption": {"log10_rate_constant_per_second": {"r²SCAN+rVV10": [-7.7, -2.8, 0.4], "rev-vdW-DF2": [1.8, 4.8, 6.9], "optB88-vdW": [-1.4, 2.3, 4.7], "spread": [9.5, 7.6, 6.5]}}}, "fastest_reaction_by_r²SCAN+rVV10_at_250_C": {"equation": "Ni(dmap)₂ → C₁₀H₂₃N₂NiO₂* + H*, by C–H scission", "doubts": ["Some of these results are doubtful; see the notes after them."], "sort": "scission of one of its C–H bonds", "lengths_at_its_top_Å": {"C–H, parting": 1.78}, "bader_charge_of_the_gas's_atoms_at_its_end_e": -0.08, "barrier_eV": {"rev-vdW-DF2": 0.72, "optB88-vdW": 0.8}, "top_eV": {"rev-vdW-DF2": -0.64, "optB88-vdW": -0.83}, "reaction_energy_eV": {"r²SCAN+rVV10": -1.57, "rev-vdW-DF2": -0.86, "optB88-vdW": -1.08, "spread": "0.71 eV (45%)"}, "vibrations": "calculated", "notes_on_the_results": {"doubts": ["By r²SCAN+rVV10 at 250 °C its H could return within a second, so its rate holds only if that H is carried off."]}}, "log10_rate_of_the_fastest_reaction_per_site_per_second": {"r²SCAN+rVV10": [4.1, 4.1], "rev-vdW-DF2": [4.2, 4.2, 4.1], "optB88-vdW": [4.2, 4.2, 4.1]}, "other_reactions": [{"equation": "Ni(dmap)₂ → Ni(dmap)* + dmap*", "doubts": ["Some of these results are doubtful; see the notes after them."], "r²SCAN+rVV10": {"reaction_energy_eV": -2.28}, "notes_on_the_results": {"doubts": ["At 250 °C its product mostly falls back.", "One of its bonds parts where no saddle was located, so its saddle is that of another stage.", "Its reaction energy is that of a lower form of the product, to which no way was calculated."]}}], "notes_on_the_results": {"doubts": ["The lowest pose, at -2.20 eV in r²SCAN+rVV10, has one of the molecule's own bonds open. It isn't taken as the bound molecule, as a reaction's path opens such a bond on its way. That can be easy, and a molecule that settles in that pose is held more firmly, and may face higher barriers, than is given."]}}, "SiO₂": {"cell": "1.45 nm², 101 atoms before the gas, 1×1 k-points and 540 eV", "whole_molecule": {"held_by": "2 hydrogen bonds between its O and the face's H", "shortest_distances_Å": {"its O to the face's H": 1.37}, "bader_charge_of_the_bound_molecule_e": 0.19, "binding_energy_eV": {"r²SCAN+rVV10": -1.97, "rev-vdW-DF2": -1.84, "optB88-vdW": -2.22, "HSE06-D3(BJ)": -2.06, "ωB97M-V": -1.96, "spread": "0.38 eV (19%)"}, "vibrations": "calculated", "desorption": {"log10_rate_constant_per_second": {"r²SCAN+rVV10": [-3.7, 0.7, 3.6], "rev-vdW-DF2": [-2.1, 1.9, 4.7], "optB88-vdW": [-6.6, -1.7, 1.6], "HSE06-D3(BJ)": [-4.7, -0.1], "ωB97M-V": [-3.6, 0.8, 3.7]}}}, "fastest_reaction_by_r²SCAN+rVV10_at_250_C": {"equation": "O–H* + Ni(dmap)₂ → O–Ni(dmap)* + Hdmap", "doubts": ["Some of these results are doubtful; see the notes after them."], "sort": "exchange of its dmap with the face's O–H", "lengths_at_its_top_Å": {"O–H, parting": 1.06, "H–O, forming": 1.4, "Ni–O, forming": 2.52}, "barrier_eV": {"r²SCAN+rVV10": 0.46, "rev-vdW-DF2": 0.53, "optB88-vdW": 0.52, "HSE06-D3(BJ)": 0.25, "ωB97M-V": 0.33, "spread": "0.28 eV (61%)"}, "top_eV": {"r²SCAN+rVV10": -1.51, "rev-vdW-DF2": -1.31, "optB88-vdW": -1.69, "HSE06-D3(BJ)": -1.81, "ωB97M-V": -1.63, "spread": "0.50 eV (33%)"}, "reaction_energy_with_the_by_product_in_the_gas_eV": {"r²SCAN+rVV10": -0.28, "rev-vdW-DF2": 0.06, "optB88-vdW": -0.13, "HSE06-D3(BJ)": -0.78, "ωB97M-V": -0.48, "spread": "0.84 eV (300%)"}, "desorption_barrier_of_the_by_product_eV": {"r²SCAN+rVV10": 1.54, "optB88-vdW": 1.31, "HSE06-D3(BJ)": 1.32, "ωB97M-V": 1.59}, "vibrations": "calculated and estimated", "notes_on_the_results": {"doubts": ["The total spin changes on its way, and that crossing wasn't calculated.", "Its top has no imaginary vibration among the atoms that were moved, so it's very flat, or needs more of the face to move."]}}, "log10_rate_of_the_fastest_reaction_per_site_per_second": {"r²SCAN+rVV10": [1.1, 4.0, 4.1], "rev-vdW-DF2": [-1.5, 2.6, 3.9], "optB88-vdW": [-3.7, 0.9, 3.7], "HSE06-D3(BJ)": [4.2, 4.2, 4.1], "ωB97M-V": [3.4, 4.1, 4.1], "spread": [7.9, 3.3, 0.4]}}}, "co_reactant_on_the_clean_surface": {"Cu(111)": {"cell": "0.88 nm², 64 atoms before the gas, 4×4 k-points and 510 eV", "whole_molecule": {"held_by": "no bond or hydrogen bond, going by distances", "shortest_distances_Å": {"its H to the face's Cu": 2.99}, "bader_charge_of_the_bound_molecule_e": -0.01, "binding_energy_eV": {"r²SCAN+rVV10": -0.04, "rev-vdW-DF2": -0.04, "optB88-vdW": -0.06, "spread": "0.02 eV"}, "vibrations": "calculated", "desorption": {"log10_prefactor_per_second_at_250_C": 11.4, "log10_rate_constant_per_second": {"r²SCAN+rVV10": [11.9, 11.8, 11.7], "rev-vdW-DF2": [12.0, 11.9, 11.8], "optB88-vdW": [11.8, 11.7, 11.6], "spread": [0.2, 0.2, 0.2]}}}, "fastest_reaction_by_r²SCAN+rVV10_at_250_C": {"equation": "H₂ → H* + H*", "doubts": ["Some of these results are doubtful; see the notes after them."], "sort": "scission of its H–H bond", "lengths_at_its_top_Å": {"H–H, parting": 0.91}, "bader_charge_of_the_gas's_atoms_at_its_end_e": -0.6, "barrier_eV": {"r²SCAN+rVV10": 0.37, "rev-vdW-DF2": 0.57, "optB88-vdW": 0.68, "spread": "0.31 eV (84%)"}, "top_eV": {"r²SCAN+rVV10": 0.33, "rev-vdW-DF2": 0.53, "optB88-vdW": 0.62, "spread": "0.29 eV (88%)"}, "reaction_energy_eV": {"r²SCAN+rVV10": -0.73, "rev-vdW-DF2": -0.38, "optB88-vdW": -0.28, "spread": "0.45 eV (62%)"}, "vibrations": "calculated", "log10_prefactor_per_second_at_250_C": 9.6, "notes_on_the_results": {"doubts": ["By r²SCAN+rVV10 at 250 °C its H could return within a second, so its rate holds only if that H is carried off.", "Its reaction energy is that of a lower form of the product, to which no way was calculated."]}}, "log10_rate_of_the_fastest_reaction_per_site_per_second": {"r²SCAN+rVV10": [0.7, 1.4, 1.8], "rev-vdW-DF2": [-1.7, -0.6, 0.2], "optB88-vdW": [-2.8, -1.5, -0.6], "spread": [3.5, 2.4]}}}, "comparison": {"about": "These are calculated steps on ideal slabs, and no forecast of whether or where a film grows, even where the methods agree. A rule that we built on such steps called 22 of 50 published cases of selective deposition rightly (44%), where always saying “no selectivity” gets 25. What follows comes from the same states as the rates above. The precursor's uptake is how often an empty site gains it for at least a second. Where the bound molecule stays that long, every collision is assumed to count, less any that a calculated saddle before that state turns back. Otherwise it's the collisions times the chance of its likeliest reaction that leaves its central atom there. It has a range where a product can fall back or carry that atom off, or where the whole molecule, if it ignored its neighbours, would fill most sites but leaves within a second, as the further step that uses that state up takes a second or no time. Where r²SCAN+rVV10 has a by-product leave within that second, its calculated exit is the further step, and gives no range.", "log10_of_the_precursor's_uptake_on_Cu(111)_over_that_on_SiO₂": {"r²SCAN+rVV10": [0.0, 0.0, 0.0], "rev-vdW-DF2": [0.0, 0.1, 0.2], "optB88-vdW": [0.0, 0.0, 0.0], "spread": [0.0, 0.1, 0.2]}, "at_250_C": "By r²SCAN+rVV10, on Cu(111) the precursor binds by 2.2 eV and stays, and is assumed to be taken up at every collision, which is an upper limit, as any barrier on its way in is left out. On SiO₂ the precursor is taken up by reacting (O–H* + Ni(dmap)₂ → O–Ni(dmap)* + Hdmap), at about 10^4 s⁻¹. Its calculated uptake is within tenfold on the two by all 3 methods. It's over 1 s⁻¹ on both by all 3 methods."}}